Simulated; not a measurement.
{"formula": "MgF2", "space_group": "P4_2/mnm", "property": "the optical frequencies, with the atoms that move in each", "method": {"name": "lattice dynamics at Γ, starting from the crystal as relaxed in LAK", "program": "VASP 6.6.1", "run_in": "LAK", "as_run": ["VASP calculated the vibrations at Γ from displacements in LAK, for the relaxed crystal."], "in_general": "The harmonic frequencies at the zone centre of the primitive cell are calculated in the ground state's own method and magnetic order, for a metal or an insulator. They leave out the longitudinal shift, anharmonicity and the rest of the zone, so they can't show that a crystal is stable. Against 15 or more crystals' measurements, r²SCAN's and HSE06's highest frequency was typically 2 or 3% off, more if soft. Our DFT code gives the force constants, or VASP the forces on displaced atoms, from which our own scripts take them. The scripts impose the crystal's symmetry and the acoustic sum rule, and find the modes."}, "notes": ["VASP calculated the vibrations at Γ from displacements in LAK, for the relaxed crystal."], "values": {"lowest_optical_vibration_at_Γ_in_cm⁻¹": 85, "highest_vibration_at_Γ_without_the_longitudinal_shift_in_cm⁻¹": 529}, "structure": {"cell": {"a": 4.607, "c": 3.04}, "sites": [["Mg", "2a", 0, 0, 0], ["F", "4f", 0.3028, 0.3028, 0]], "relaxed_in": "LAK", "starting_structure": "a measured one from the Crystallography Open Database"}, "notes_on_the_results": {"notes": ["Optical vibrations at Γ in cm⁻¹, each with the element that has the largest share of its kinetic energy: 85 (100% F), 209 (55% Mg), 247 (×2, 72% F), 300 (100% F), 305 (×2, 100% F), 420 (61% Mg), 427 (100% F), 427 (×2, 99% Mg), 445 (55% F), 476 (×2, 66% F), 529 (100% F). In a polar crystal these are the transverse frequencies.", "Each element's frequency in cm⁻¹, if one of its atoms moved in every primitive cell, all in step, with the other atoms held, as a root mean square over sites and directions: Mg 358 and F 333. That leaves out the forces between an atom and its own copies, the nearest 3.0 Å away, so an atom that moved alone could be far faster. The root mean square of all the frequencies at Γ, with the three acoustic ones as zero, is 342 cm⁻¹."]}, "run_times": {"this_calculation": ["VASP, LAK forces in one displaced cell for Γ phonons, 8 runs (6 atoms, 128 k-points): 17 to 26 s each on 16 vCPUs (AMD EPYC), summing to 2.7 min."]}}